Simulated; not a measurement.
{"formula": "CsSmSiS4", "space_group": "P2_12_12_1", "property": "band gap", "method": {"name": "HSE06, without phonons or spin–orbit coupling", "program": "our DFT code", "known_error": "In our tests on six semiconductors with 4f electrons in the core, HSE06's gap was narrower than the measured one, mostly an edge of absorption, by 0.35 eV on average and by up to 0.6."}, "notes": ["HSE06's band edges were sought on its k-mesh, at points where the ground state's bands lie at or near their edges, and where its own levels pointed to a narrower gap. So a place that symmetry doesn't fix is usually taken from those bands, and is only rough.", "Real 4f levels can lie within the gap, and absorb light below it.", "Coordinates of k are in the reciprocal axes of the conventional cell.", "The remaining notes are on the crystal's structure and ground state.", "Sm is calculated as trivalent, with its 4f electrons held in the core, so their moment and levels are left out. Its PAW file is pslibrary's, regenerated with an added f projector that was set by agreement with VASP.", "Sm's empty 4f level may really lie below the conduction band, and narrow the gap."], "values": {"band_gap_eV": 3.82, "gap_type": "indirect, but nearly direct", "valence_top_at": "near k = (0.37, 0, 0)", "conduction_bottom_at": "zone-boundary point k = (0.5, 0, 0.5)", "least_direct_gap_eV": 3.84, "least_direct_gap_at": "zone-boundary point k = (0.5, 0, 0.5)"}, "structure": {"cell": {"a": 6.378, "b": 6.708, "c": 17.629}, "sites": [["Cs", "4a", -0.0032, 0.0098, 0.0325], ["Sm", "4a", 0.2069, 0.5164, 0.728], ["Si", "4a", 0.2109, 0.0182, 0.3353], ["S", "4a", 0.0517, 0.5147, 0.0933], ["S", "4a", 0.0698, 0.7489, 0.8564], ["S", "4a", 0.1061, 0.246, 0.8482], ["S", "4a", 0.1181, 0.0651, 0.221]], "relaxed_in": "r²SCAN+rVV10", "starting_structure": "a measured one from the Crystallography Open Database"}, "ground_state": {"method": "r²SCAN+rVV10", "program": "our DFT code", "energy_above_hull_meV_per_atom": 0, "band_gap_eV": 3.16, "magnetic_order_without_4f_moments": "none"}, "notes_on_the_results": {"notes": ["At their nearest, the two edges' k-points lie 0.22 Å⁻¹ apart."]}, "run_times": {"this_property": ["Our DFT code, HSE06 single point with band energies (28 atoms, 8 k-points, bands at 5 k-points): 3.0 min on 32 vCPUs (AMD EPYC)."]}}